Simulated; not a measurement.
{"formula": "C15H10O6Zn", "space_group": "P2/c", "property": "Bader charges", "method": {"name": "r²SCAN+rVV10, with Bader's analysis of the density", "program": "our DFT code", "known_error": "In our tests on over 100 crystals, our DFT code's and VASP's mean charges of an element differed by 0.01 e in the median, and by about 0.3 e at most, in perchlorates, where our DFT code's match a calculation with all the electrons."}, "notes": ["Sites are numbered by element in the order of the structure's list, and are given only where an element's atoms differ by 0.05 e or more.", "A Bader charge is not an oxidation state: in a salt it's usually smaller, and in an alloy it also counts how the atoms share the space.", "Our own script averages the atoms' charges, and gives any maximum of the density on a bond between two like atoms of a non-metal or metalloid to those atoms.", "The remaining notes are on the crystal's structure and ground state.", "The gap in r²SCAN+rVV10 is typically 20 to 30% too narrow, by our tests."], "structure": {"cell": {"a": 14.415, "b": 6.365, "c": 6.894, "beta": 103.81}, "sites": [["Zn", "2e", 0, 0.1878, 0.25], ["H", "4g", 0.0287, 0.4073, 0.8606], ["H", "4g", 0.172, 0.4689, 0.1417], ["H", "4g", 0.3019, 0.0885, 0.4778], ["H", "4g", 0.3323, 0.3682, 0.7559], ["H", "4g", 0.461, 0.0704, 0.0961], ["C", "2f", 0.5, 0.4757, 0.25], ["C", "4g", 0.1309, 0.0863, 0.9778], ["C", "4g", 0.2272, 0.1804, 0.052], ["C", "4g", 0.2356, 0.3834, 0.1315], ["C", "4g", 0.309, 0.0683, 0.0406], ["C", "4g", 0.3248, 0.4735, 0.1969], ["C", "4g", 0.3985, 0.1581, 0.1088], ["C", "4g", 0.4073, 0.3617, 0.1875], ["O", "2e", 0, 0.497, 0.25], ["O", "2f", 0.5, 0.6685, 0.25], ["O", "4g", 0.0574, 0.1907, 0.9892], ["O", "4g", 0.1259, 0.0952, 0.4014]], "relaxed_in": "r²SCAN+rVV10", "starting_structure": "a measured one from the Crystallography Open Database"}, "values": {"mean_charges_e": {"Zn": 1.43, "H": 0.2, "C": 0.27, "O": -1.25}, "charges_of_unlike_sites_e": {"H1": 0.65, "H2": 0.08, "H3": 0.1, "H4": 0.09, "H5": 0.08, "C1": 1.0, "C2": 1.69, "C3": -0.02, "C4": -0.02, "C5": -0.02, "C6": -0.02, "C7": -0.02, "C8": -0.05, "O1": -1.28, "O2": -1.17, "O3": -1.29, "O4": -1.24}, "mean_basin_volumes_Å3": {"Zn": 9.7, "H": 5.2, "C": 9.8, "O": 16.1}}, "ground_state": {"method": "r²SCAN+rVV10", "program": "our DFT code", "energy_above_hull_meV_per_atom": 181, "magnetic_order": "none"}, "notes_on_the_results": {"notes": ["The remaining notes are on the crystal's structure and ground state.", "Its volume ends 5% smaller than in the measured structure from which it began. The calculation leaves out thermal and zero-point expansion."]}, "run_times": {"this_property": ["Our DFT code, r²SCAN+rVV10 single point with Bader charges (64 atoms, 72 k-points): 36 s on 16 vCPUs (AMD EPYC)."]}}